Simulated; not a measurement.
{"formula": "AlTaO4", "space_group": "I4_1md", "property": "effective masses", "method": {"name": "r²SCAN without spin–orbit coupling or phonons, as the bare bands' conductivity masses, averaged over each edge's carriers at 300 K", "program": "The DFT code and BoltzTraP2 26.3.1", "known_error": "In our tests against HSE06 with spin–orbit coupling, r²SCAN's mean masses were 8% off for the electrons of 12 semiconductors and 13% off for the holes of nine, which were mostly too light."}, "notes": ["A carrier's mass is the harmonic mean over directions.", "The distance to the next band is the least at one k-point, among the states within 0.1 eV of the edge.", "The remaining notes are on the crystal's structure and ground state.", "In a wide-gap oxide of Ti, V, Nb, Ta, Mo or W, the gap in r²SCAN is typically 0 to 15% below the measured edge of absorption, by our tests."], "structure": {"cell": {"a": 6.468, "c": 5.914}, "sites": [["Al", "4a", 0, 0, 0], ["Ta", "4a", 0, 0, 0.4895], ["O", "8b", 0, 0.1941, 0.7623], ["O", "8b", 0, 0.1997, 0.2486]], "relaxed_in": "r²SCAN", "starting_structure": "a calculated one from the Alexandria database"}, "values": {"electron_mass_mₑ": 1.4, "electron_masses_by_direction_mₑ": {"in the ab plane": 2.5, "along c": 0.72}, "electron_density_of_states_mass_mₑ": 1.6, "effective_density_of_conduction_states_at_300_K_per_cm3": 5e+19, "conduction_bottom_at": "Γ", "distance_to_the_next_conduction_band_eV": 0.57, "hole_mass_mₑ": 1.8, "hole_masses_by_direction_mₑ": {"in the ab plane": 1.6, "along c": 2.1}, "hole_density_of_states_mass_mₑ": 1.8, "effective_density_of_valence_states_at_300_K_per_cm3": 6.1e+19, "valence_top_at": "Γ", "distance_to_the_next_valence_band_eV": 0.66}, "ground_state": {"method": "r²SCAN", "program": "dft", "energy_above_hull_meV_per_atom": 42, "magnetic_order": "none"}, "notes_on_the_results": {"notes": ["The remaining notes are on the crystal's structure and ground state.", "The crystal lies 42 meV per atom above another structure of this formula, a measured one (COD 9004254) in space group Pbcn."]}, "run_times": {"this_property": ["r²SCAN single point with band energies, 3 runs (12 atoms, 72 k-points): from 11 s (bands at 59 k-points) to 15 s (bands at 114 k-points) on 4 vCPUs (AMD EPYC), summing to 37 s.", "r²SCAN single point with band energies, 2 runs (12 atoms, 72 k-points, bands at 320 k-points): 12 to 13 s each on 16 vCPUs (AMD EPYC).", "BoltzTraP2, band interpolation and Boltzmann transport (12 atoms, 3 bands, 201 irreducible k-points): 4 s on 4 vCPUs (Intel Xeon).", "Together these used 9.4 vCPU-minutes."]}}